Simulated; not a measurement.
{"property": "capture of carriers at a defect's level", "host": "silicon", "formula": "Si", "space_group": "Fd-3m", "defect": "Zn on a site of Si next to a vacancy of Si", "symbol": "Zn_Si–v_Si", "level": "(-1/-2)", "series": ["Capture at the levels of Zn_Si–v_Si in silicon", "Capture at the (-1/-2) level of Zn_Si in silicon, alone and with a neighbouring defect", "Capture at the (-1/-2) level of v_Si in silicon, alone and with a neighbouring defect"], "method": "Every value is calculated by DFT, and not measured, in our plane-wave PAW DFT code. Each is under its method's name: the screened hybrid HSE06; DD-r²SCAN, which is r²SCAN with a share of 1/ε∞ = 0.089 of unscreened exact exchange; the middle-range hybrid HISS; or plain r²SCAN, whose gap is too narrow. The cell has 216 sites, on r²SCAN's lattice, with a shifted 2×2×2 k-mesh and smooth cutoffs centred on 300 eV (HSE06 and HISS) and 360 eV (DD-r²SCAN and r²SCAN). Each charge's start came from a search of many sites, shapes and spins in r²SCAN and HSE06, on an earlier build. HSE06 relaxed those starts. To find two states that a downhill path joins, one charge's structure is then given the other charge and relaxed. Each method relaxed both states at those spins, and followed each along the line through the minima, with closed shells kept unpolarised. Lower electronic states were searched for at both minima's structures, and not at the other points. The points take a looser SCF tolerance than the default, which moved a test's energy by under 0.2 meV. Where the carrier leaves its orbital on the defect, the difference of the two curves is extended as a straight line. Levels have Kumagai and Oba's correction (Phys. Rev. B 89, 195205), and count from that method's own band edges. Cross-sections follow Alkauskas, Yan and Van de Walle (Phys. Rev. B 90, 075202), on each method's anharmonic curves. All take HSE06's electron–phonon coupling with the bands within 26 meV of the edge, uncorrected for the cell's charge, and a point charge's Sommerfeld factor at HSE06's harmonic mean mass. That analysis is by our own code. There is no spin–orbit coupling, dispersion term, vibrational entropy or narrowing of the gap by vibrations.", "lab_check": {"result": "This kind missed most of the marks that were set before it was compared with measurements. Only its levels passed. The figures are HSE06's, mostly for Si, Ge and GaN, and no gate oxide or silicon nitride was checked.", "levels": "Passed in HSE06 and DD-r²SCAN, and missed in the other two. 55 of 57 were found, and missed by 0.13 eV on average (10% of the gap), and by up to 0.67. DD-r²SCAN's missed by 0.13, HISS's by 0.18 and r²SCAN's by 0.28. Differences within a host missed by 0.14 eV, which is 90% of their mean size, though those over 0.2 eV had the right sign in 93% of pairs. The only three in oxides (Ga₂O₃ and ZnO) were all about 0.4 eV too shallow (34 to 71% of their depth). HSE06's gaps of GaN and AlN are 8% too narrow, and the other hybrids' 5 to 16% too wide. Oxides' gaps may be further off.", "relaxation_energies": "Missed. 20 were too large by 0.17 eV on average (53% of the measured mean), as an offset and not a factor, and the other hybrids' were larger still. In GaN about 0.07 eV of that comes from how the measured ones are defined. Changes within a host were good to 28%, and those over 0.1 eV had the right sign in 96% of pairs. Ten phonon energies were 37% too low, largely as they leave out the ions beyond the cell.", "light": "Missed. All 16 energies were too low, by 0.45 eV on average (17%; DD-r²SCAN's missed by 12% and HISS's by 11%) and by up to 1.3 in ZnO, though changes over 0.2 eV within a host all had the right sign. Ten widths in GaN were within 11% on average, but their order was unreliable.", "cross_sections": "Missed badly. 30 of 44 got a value. The 16 that release under three times their relaxation energy were off by a median factor of 10, and by up to 10⁵. The other 14 were off by a median factor of about 6,000, and by up to 10¹⁰ or more, nearly all too low, as were all 7 at attractive centres.", "barriers": "Missed. The cross-sections' own had a value for only 11, which missed by 0.02 eV on average, or as much as their size. Of the 16 classical barriers on the curves, 8 were under 0.1 eV, and the rest were 0.12 to 2.3 eV. So a high barrier or a small cross-section here doesn't show that the real capture is slow."}, "known_error": "A random sample, of 69 levels of 25 defects, was repeated in HSE06 in a cell about twice as large, at one k-point. In gaps over 2 eV the levels moved by 0.3% of the gap on average, the relaxation energies by 1.5% of their mean and the barriers by 5% of theirs. In narrower gaps those were 1.3%, 7% and 27%, the last mostly in a few cases. Cross-sections typically moved under twofold, but at worst by over 10⁵ (in Ge). By the later, fuller set of those repeats, about one in nine distances between the minima, and one in seven Huang–Rhys factors, moved by 10% or more. Searching 26 crossings in all coordinates changed their barriers by about 20% of their mean, and lowered 5 by over 0.1 eV. In a small cell, VASP's HSE06 repeated 172 sums of the two relaxation energies to 0.3% of their mean in the wider gaps, and to 0.5% in the narrower. In one more it ended in another electronic state, and was 55% higher. A barrier that rests on an extended curve is rough. Searching 61 defects again, with three times the random moves, found a lower state at 7 of their 183 stable charges (4%).", "definitions": "Q is the mass-weighted distance along the straight line from the higher charge's minimum (x = 0) to the lower's (x = 1). A charge's relaxation energy is its energy at the other's structure above its own minimum. Its phonon energy is from the cell's curvature along Q about that minimum, and its Huang–Rhys factor counts the phonons in its relaxation. A barrier on the curves is the least classical energy at which the two states meet, with the carrier at its band's edge. Tunnelling or a crossing off the line can make a real activation energy far lower, and a repulsive centre's field adds to it. Marcus's is (released − λ)²/4λ, for the mean relaxation energy λ, where the two are within twofold. A capture is inverted if it releases more than the final charge's relaxation energy. Light's energies are vertical ones, between the level and that band's edge. They're given where they lie in the gap and both charges keep the carrier on the defect, and don't show that it glows. A width is at half height, for a Gaussian. It takes one vibration along the line for all those in the cell, and so is narrower than they would give wherever soft and stiff ones both take part. A cross-section is for direct capture by many phonons alone, into one final structure, and is the coefficient over √(3kT/m), with the density-of-states mass. It leaves out capture through excited or hydrogen-like states, other vibrations, Auger capture and light, so a real one can be far larger. The carrier is taken to be in its band, though many oxides trap holes by themselves. A host's atom between the sites, with an empty site beside it, has sometimes just swung aside by about 1 Å, with its bonds whole. A small v is a vacancy.", "notes_with_values_in_HSE06_unless_they_name_another_method": ["Some of these results are doubtful; see the notes after them."], "band_gap_eV": {"HSE06": 1.14, "DD-r²SCAN": 1.15, "HISS": 1.42, "r²SCAN": 0.77}, "level_above_valence_band_eV": {"HSE06": 0.96, "DD-r²SCAN": 0.83, "HISS": 1.11, "r²SCAN": 0.82}, "distance_between_the_minima_u½Å": {"HSE06": 0.84, "DD-r²SCAN": 10.23, "HISS": 20.99, "r²SCAN": 0.48}, "longest_move_of_an_atom_Å": {"HSE06": 0.03, "DD-r²SCAN": 1.21, "HISS": 2.53, "r²SCAN": 0.02}, "states": [{"charge": -1, "net_spin_μB": 1, "structure_in_HSE06": "One Zn lies between the sites, with 6 Si at 2.73 to 2.76 Å. A 4-fold site of Si is empty, 1.18 Å from the Zn. A 4-fold site of Si is empty, 1.17 Å from the Zn. The two empty sites are 2.36 Å apart.", "relaxation_is_a_rough_one_from_an_extended_curve_in": "r²SCAN", "relaxation_energy_eV": {"HSE06": 0.04, "DD-r²SCAN": 0.05, "HISS": 0.11, "r²SCAN": 0.02}, "phonon_energy_meV": {"HSE06": 21, "DD-r²SCAN": 7, "HISS": 10, "r²SCAN": 27}, "Huang_Rhys_factor": {"HSE06": 1.7, "DD-r²SCAN": 6.3, "HISS": 11.0, "r²SCAN": 0.73}}, {"charge": -2, "net_spin_μB": 2, "structure_in_HSE06": "One Zn lies between the sites, with 6 Si at 2.72 to 2.73 Å. A 4-fold site of Si is empty, 1.18 Å from the Zn. A 4-fold site of Si is empty, 1.17 Å from the Zn. The two empty sites are 2.36 Å apart.", "relaxation_energy_eV": {"HSE06": 0.04, "DD-r²SCAN": 0.15, "HISS": 0.22, "r²SCAN": 0.02}, "phonon_energy_meV": {"HSE06": 22, "DD-r²SCAN": 8, "HISS": 11, "r²SCAN": 28}, "Huang_Rhys_factor": {"HSE06": 1.9, "DD-r²SCAN": 19.0, "HISS": 20.0, "r²SCAN": 0.75}}], "electron_capture": {"reaction": "Zn_Si–v_Si(-1) + e⁻ → Zn_Si–v_Si(-2)", "centre": "repulsive", "energy_released_eV": {"HSE06": 0.17, "DD-r²SCAN": 0.31, "HISS": 0.31, "r²SCAN": -0.05}, "barrier_rests_on_an_extended_curve_in": "r²SCAN", "barrier_on_the_curves_eV": {"HSE06": 0.1, "DD-r²SCAN": "not found, as the level stops moving", "HISS": 0.17, "r²SCAN": 0.06}, "Marcus's_barrier_eV": {"HSE06": 0.12, "HISS": 0.03, "r²SCAN": 0.06}, "emitted_light_eV": {"HSE06": 0.13, "DD-r²SCAN": 0.16, "HISS": 0.1}, "its_width_at_0_K_eV": {"HSE06": 0.07, "HISS": 0.03}, "absorbed_light_that_frees_the_carrier_eV": {"HSE06": 0.21, "DD-r²SCAN": 0.36, "HISS": 0.42}, "doubts_on_the_cross_section": "In HSE06 the capture releases over three times its relaxation energy, where one vibration gives far too little, and other routes usually take over. The coupling is that of one of several orbitals of nearly the same energy, so the carrier's own may differ.", "direct_multiphonon_cross_section_at_300_K_cm²": {"HSE06": 3.9e-18, "r²SCAN": 2.8e-19}, "in_HSE06": {"coupling_eV_per_u½Å": 0.0067, "coupling_taken_at": "Zn_Si–v_Si(-2)", "Sommerfeld_factor_at_300_K": 0.034, "coefficient_at_300_K_cm³_per_s": 8.1e-11, "cross_section_cm²": {"150 K": 4.5e-19, "450 K": 1.2e-17}, "its_activation_energy_near_300_K_eV": 0.08}}, "hole_capture": {"reaction": "Zn_Si–v_Si(-2) + h⁺ → Zn_Si–v_Si(-1)", "centre": "attractive", "energy_released_eV": {"HSE06": 0.96, "DD-r²SCAN": 0.83, "HISS": 1.11, "r²SCAN": 0.82}, "barrier_rests_on_an_extended_curve_in": "HSE06 and r²SCAN", "barrier_on_the_curves_eV": {"HSE06": "over 2.5", "DD-r²SCAN": "not found, as the level stops moving", "HISS": "not found, as the level stops moving", "r²SCAN": "over 2.5"}, "Marcus's_barrier_eV": {"HSE06": "over 2.5", "HISS": 1.36, "r²SCAN": "over 2.5"}, "emitted_light_eV": {"HSE06": 0.93, "DD-r²SCAN": 0.79, "HISS": 0.99}, "its_width_at_0_K_eV": {"HSE06": 0.06, "DD-r²SCAN": 0.01}, "absorbed_light_that_frees_the_carrier_eV": {"HSE06": 1.0, "DD-r²SCAN": 0.99, "HISS": 1.32}, "doubts_on_the_cross_section": "In HSE06 the capture releases over three times its relaxation energy, where one vibration gives far too little, and other routes usually take over. An attractive centre often captures much faster through its hydrogen-like states.", "direct_multiphonon_cross_section_at_300_K_cm²": {"HSE06": "under 1e-24", "r²SCAN": "under 1e-24"}, "in_HSE06": {"coupling_eV_per_u½Å": 0.011, "coupling_taken_at": "Zn_Si–v_Si(-1)", "Sommerfeld_factor_at_300_K": 14.0}}, "agreement_between_methods": {"the_level_lies": {"in the gap's upper half": "HSE06, DD-r²SCAN and HISS", "outside the gap": "r²SCAN"}, "the_lower_barrier_on_the_curves_is": {"the electron's": "HSE06 and r²SCAN"}, "the_electron's_capture_is": {"inverted": "HSE06, DD-r²SCAN and HISS", "not inverted": "r²SCAN"}, "the_hole's_capture_is": {"inverted": "HSE06, DD-r²SCAN, HISS and r²SCAN"}, "range_of_λ_among_the_hybrids_as_percent_of_its_mean": 125}, "atoms_in_HSE06": {"orbital_that_takes_the_carrier": "By Löwdin's projections at x = 0.5 and one k-point, which can make like atoms differ, it has 14% on Si1 (mostly p), 14% on Si3 (mostly p), 14% on Si2 (mostly p) and 14% on Si4 (mostly p), and 14% on the half of the atoms that is furthest from the defect.", "bonds_and_near_distances_that_change_most_Å_from_-1_to_-2": ["Si2–Si6 3.629 → 3.594", "Si3–Si5 3.628 → 3.595", "Si4–Si5 3.630 → 3.596", "Si6–Zn1 2.759 → 2.730", "Si5–Zn1 2.748 → 2.723", "Si11–Si7 2.369 → 2.355", "Si14–Si10 2.369 → 2.354", "Si12–Si8 2.369 → 2.355", "Si13–Si9 2.369 → 2.355"], "shortest_distances_between_a_vacancy's_neighbours_Å": ["Si–Zn 2.74 → 2.73 (3.85 in the perfect crystal)", "Si–Zn 2.74 → 2.73 (3.85 in the perfect crystal)", "Si–Zn 2.76 → 2.73 (3.85 in the perfect crystal)", "Si–Si 3.57 → 3.59 (3.85 in the perfect crystal)", "Si–Si 3.57 → 3.60 (3.85 in the perfect crystal)", "Si–Si 3.63 → 3.59 (3.85 in the perfect crystal)"], "columns": "atom | place at x = 0, in Å from the defect's middle | move to x = 1, in Å | moments at x = 0 and 1, in μB", "nearest_atoms": ["Zn1 | 0.00 0.00 0.00 | 0.00 0.00 0.00 | 0.03 0.06", "Si1 | 1.90 -1.86 -0.67 | -0.03 -0.01 -0.01 | 0.05 0.17", "Si2 | 1.90 0.67 1.86 | -0.03 0.00 0.01 | 0.05 0.17", "Si3 | -1.90 1.85 0.67 | 0.03 0.01 0.00 | 0.05 0.17", "Si4 | -1.90 -0.67 -1.85 | 0.03 -0.01 -0.01 | 0.05 0.17", "Si5 | 0.68 1.89 -1.88 | -0.01 -0.02 0.02 | 0.16 0.17", "Si6 | -0.68 -1.89 1.89 | 0.01 0.02 -0.02 | 0.16 0.17", "Si7 | 0.68 -3.37 -2.02 | 0.01 -0.01 -0.02 | 0.00 0.02", "Si8 | 0.68 2.02 3.37 | 0.01 0.02 0.01 | 0.00 0.02", "Si9 | -0.68 3.37 2.02 | -0.01 0.01 0.02 | 0.00 0.02", "Si10 | -0.68 -2.02 -3.37 | -0.01 -0.02 -0.01 | 0.00 0.02", "Si11 | 2.04 -4.75 -3.39 | 0.00 -0.01 -0.01 | 0.00 0.02", "Si12 | 2.04 3.39 4.75 | 0.00 0.01 0.01 | 0.00 0.02", "Si13 | -2.04 4.75 3.39 | 0.00 0.01 0.01 | 0.00 0.02", "Si14 | -2.04 -3.39 -4.75 | 0.00 -0.01 -0.01 | 0.00 0.02"]}, "curves_in_HSE06": {"columns": "x | Q in u½Å | the cell's energy in eV above its own minimum, of Zn_Si–v_Si(-1) | of Zn_Si–v_Si(-2). Brackets mark a point that the curve leaves out, as one charge's electrons are changing their state there or before it, and a dash one that wasn't obtained.", "points": ["-8.16 | -6.89 | 2.595 | (3.236)", "-5.98 | -5.05 | 1.398 | 1.921", "-3.92 | -3.31 | 0.601 | 0.963", "-1.92 | -1.62 | 0.143 | 0.340", "0.00 | 0.00 | 0.000 | 0.040", "0.25 | 0.21 | 0.002 | 0.023", "0.50 | 0.42 | 0.009 | 0.010", "0.75 | 0.63 | 0.021 | 0.003", "1.00 | 0.84 | 0.037 | 0.000", "2.86 | 2.42 | (0.192) | 0.140", "4.86 | 4.11 | – | 0.600", "6.90 | 5.83 | – | 1.399", "9.04 | 7.64 | – | 2.598"]}, "host_crystal": {"primitive_cell_Å": ["0.0000 2.7221 -2.7221", "-2.7221 -2.7221 0.0000", "0.0000 2.7221 2.7221"], "supercell_matrix": [[-3, -6, -3], [-3, 0, 3], [-3, 0, -3]], "nearest_image_Å": 16.3, "means_over_directions_in_HSE06": {"optical_permittivity": 11.22, "static_permittivity": 11.2}, "masses_of_one_band_and_valley_in_HSE06": {"electron": {"density_of_states": 0.32, "harmonic_mean": 0.26}, "hole": {"density_of_states": 0.57, "harmonic_mean": 0.22}}}, "notes_on_the_results": {"notes_with_values_in_HSE06_unless_they_name_another_method": ["In Zn_Si–v_Si(-1), Zn has left its site.", "This Zn_Si–v_Si(-2) lies 0.03 eV above the lowest that was found at that charge. The level between the two charges' lowest states is at 0.94 eV from the valence band's edge.", "In Zn_Si–v_Si(-2), Zn has left its site.", "Zn_Si–v_Si(-2) has parallel spins that are shared among several atoms, which a hybrid's single determinant may favour too much.", "In the search for starts Zn_Si–v_Si(-2) had another spin within 0.1 eV, so its spin is undecided.", "In DD-r²SCAN and HISS an atom ended over 0.25 Å from its start, so the values are for another structure than HSE06's.", "In DD-r²SCAN the level stops moving along the line before it reaches the conduction band. An excited state, which an extended curve may follow, or other motions could still take it there, so this doesn't show that electrons are captured slowly.", "In DD-r²SCAN and HISS the level stops moving along the line before it reaches the valence band. An excited state, which an extended curve may follow, or other motions could still take it there, so this doesn't show that holes are captured slowly.", "In DD-r²SCAN an atom moves by over 0.6 Å, so one straight vibration describes the change only roughly.", "In HISS the carrier moves to other atoms on the way to the conduction band, and the curves follow it. Its first orbital might give a lower barrier.", "In HISS the carrier changes its orbital on the defect between the minima. The curves keep to one orbital, so barriers beyond that change are less sure.", "In HISS a curve has a hump between the minima, so the straight line is a poor path, and its barriers, phonon energies and cross-sections may be far off.", "In r²SCAN the level lies outside the gap, so one of the two charges would give up its carrier to a band."]}, "run_times": ["HSE06 relaxation and search for lower electronic states in our DFT code, 3 runs (215 atoms): 36 to 45 s each on one H200.", "HSE06 in our DFT code: both charges' relaxations, the points of both curves, and the searches for lower electronic states (215 atoms): 301 s on one H200.", "HSE06 relaxation of the perfect supercell, and band edges in the primitive cell, in our DFT code (216 atoms): 23 s on one H200.", "HSE06 electron–phonon couplings with the band edges in our DFT code (215 atoms): 274 s on one H200.", "DD-r²SCAN in our DFT code: both charges' relaxations, the points of both curves, and the searches for lower electronic states (215 atoms): 889 s on one H200.", "DD-r²SCAN relaxation of the perfect supercell, and band edges in the primitive cell, in our DFT code (216 atoms): 19 s on one H200.", "HISS in our DFT code: both charges' relaxations, the points of both curves, and the searches for lower electronic states (215 atoms): 646 s on one H200.", "HISS relaxation of the perfect supercell, and band edges in the primitive cell, in our DFT code (216 atoms): 29 s on one H100.", "r²SCAN in our DFT code: both charges' relaxations, the points of both curves, and the searches for lower electronic states (215 atoms): 3,301 s on 32 vCPUs (Intel Xeon).", "r²SCAN relaxation of the perfect supercell, and band edges in the primitive cell, in our DFT code (216 atoms): 34 s on 32 vCPUs (AMD EPYC)."]}